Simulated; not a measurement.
{"formula": "Ca4InO5", "space_group": "I4/m", "property": "orbital make-up of the electronic states", "method": {"name": "r²SCAN, with Löwdin's projections of the states", "program": "our DFT code", "known_error": "In our tests on 61 crystals, our DFT code and VASP agreed within 0.05 eV on a centre and 1 point on a share nine times in ten, but another choice of orbitals often changes a share by 10 to 60% of itself, and typically moves a centre by 0.1 eV, or by 0.3 for an early metal's d and 0.7 for a metal's p."}, "notes": ["Our DFT code projects the states on free atoms' orbitals, made orthogonal by Löwdin's method, and our own script averages over energy, so counts and shares are approximate.", "A shell's centre is the mean energy of the middle 80% of its filled states, over all its element's atoms, and its marks are the means around their 10% and 90% points. Its count includes its share of the bonds, so a formally empty shell has one too.", "What a shell has below the lowest energy that is counted, as in the 2s bands of N, O and F, is left out, so its count can be short.", "Energies are from the Fermi level, and states are counted down to −12 eV, or −17 for In 5s. A shell may have gaps between its marks, so its centre is a mean and needn't be a level. Weight in a distant band can pull a mark far out, and the centre too.", "Densities of states are of both spins, and are converged to about 5%, except beside narrow peaks and in dips. Those at the Fermi level are averaged over about 0.1 eV, so beside a steep edge they take in its tail.", "The rest of the states lies in shells that aren't named, such as most elements' outer s, or in no orbital, as between the atoms. Most metals' empty p shells aren't projected on, so their neighbours' counts and shares take in part of that weight.", "The empty d shell of Ca is projected on for the shares, and not for the counts.", "The d shell of Ca is wide enough to take in part of the neighbours' states, so its weight at the Fermi level can be too high.", "These states are calculated without spin–orbit coupling, which would split In 5p."], "values": {"filled_shells": {"In 5s": {"electrons_per_atom": 1.2, "centre_eV": -4.92, "lower_mark_eV": -7.6, "upper_mark_eV": -0.3}, "In 5p": {"electrons_per_atom": 0.9, "centre_eV": -5.1, "lower_mark_eV": -5.8, "upper_mark_eV": -4.2}, "O 2p": {"electrons_per_atom": 5.3, "centre_eV": -4.3, "lower_mark_eV": -5.5, "upper_mark_eV": -3.6}}, "states_at_the_fermi_level_per_eV_per_atom": 0.087, "mean_states_per_eV_per_atom_in_ranges_from_the_fermi_level": {"−1.5 to 0 eV": 0.067, "−0.3 to 0 eV": 0.11, "0 to 0.3 eV": 0.078, "0 to 1.5 eV": 0.067}, "shares_at_the_fermi_level_percent": {"In 5s": 42, "O 2p": 34, "Ca 3d": 6, "In 5p": 5, "the rest": 13}, "states_at_the_fermi_level_per_eV_per_atom_of_its_element": {"Ca 3d": 0.013, "In 5s": 0.37, "In 5p": 0.043, "O 2p": 0.059}}, "structure": {"cell": {"a": 7.665, "c": 4.774}, "sites": [["Ca", "8h", 0.1988, 0.3969, 0], ["In", "2a", 0, 0, 0], ["O", "2b", 0, 0, 0.5], ["O", "8h", 0.1049, 0.6908, 0]], "relaxed_in": "r²SCAN", "starting_structure": "a calculated one from the Alexandria database"}, "ground_state": {"method": "r²SCAN", "program": "our DFT code", "energy_above_hull_meV_per_atom": 124, "magnetic_order": "none"}, "notes_on_the_results": {"notes": ["Within 1.5 eV of the Fermi level the density of states, per eV and atom and averaged over about 0.1 eV, is highest (0.20) at −0.40 eV. It stays above half of that from −0.58 to −0.12 eV. Unaveraged, it is under 0.002, as in a gap or a very light band, from about −3.16 to −1.16 eV."]}, "run_times": {"this_property": ["Our DFT code, r²SCAN single point with density of states, 2 runs (10 atoms, 9×9×9 k-mesh, 16×16×16 k-mesh for the density of states): 21 to 23 s each on 16 vCPUs (AMD EPYC).", "Of these, the runs added for the analysis of the shells (methods run: r²SCAN) used 6.1 vCPU-minutes.", "Of these, the runs added for the analysis of the Fermi level (methods run: r²SCAN) used 5.6 vCPU-minutes.", "A calculation may also rest on runs that weren't added for it."]}}